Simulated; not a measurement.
{"formula": "Mg17Al11Sn", "space_group": "Cm", "property": "plasma frequency and Fermi velocity", "method": {"name": "r²SCAN", "program": "The DFT code and BoltzTraP2 26.3.1", "known_error": "In our tests on 28 metals, its plasma frequencies missed the measured ones by 13% in the median and were mostly too high, most of all in the magnets Fe and FeSn, at 1.7 and 2.6 times the measured."}, "notes": ["BoltzTraP2 interpolated the bands from 16263 irreducible k-points. The sums over the Fermi surface are at 300 K, without spin–orbit coupling. The plasma frequency is Drude's, unscreened. All electrons are taken to have one mean free path λ, which isn't calculated. Correlations that make electrons heavier are left out."], "structure": {"cell": {"a": 10.534, "b": 14.852, "c": 9.106, "beta": 125.26}, "sites": [["Mg", "2a", 0, 0, 0], ["Mg", "2a", 0.0102, 0, 0.3486], ["Mg", "2a", 0.3116, 0, 0.0592], ["Mg", "2a", 0.3479, 0, 0.6854], ["Mg", "2a", 0.6077, 0, 0.6324], ["Mg", "4b", 0.0202, 0.3021, 0.6637], ["Mg", "4b", 0.0438, 0.3528, 0.3485], ["Mg", "4b", 0.2029, 0.1998, 0.0303], ["Mg", "4b", 0.3371, 0.325, 0.3515], ["Mg", "4b", 0.3475, 0.3416, 0.742], ["Mg", "4b", 0.4443, 0.1603, 0.9427], ["Al", "2a", 0.8291, 0, 0.546], ["Al", "4b", 0.0036, 0.1829, 0.162], ["Al", "4b", 0.1002, 0.0935, 0.713], ["Al", "4b", 0.1902, 0.1827, 0.5316], ["Al", "4b", 0.2338, 0.4059, 0.9761], ["Al", "4b", 0.2811, 0.0907, 0.3446], ["Sn", "2a", 0.6336, 0, 0.1696]], "relaxed_in": "r²SCAN", "starting_structure": "a calculated one from the Materials Project"}, "values": {"plasma_frequency_eV": 4.04, "rms_fermi_velocity_1e5_m_per_s": 6.57, "resistivity_times_mean_free_path_1e-16_ohm_m2": 21.8, "lowest_plasma_frequency_eV": 4.01, "highest_plasma_frequency_eV": 4.07, "resistivity_times_mean_free_path_along_best_axis_1e-16_ohm_m2": 21.4, "resistivity_times_mean_free_path_along_worst_axis_1e-16_ohm_m2": 22.1}, "ground_state": {"method": "r²SCAN", "program": "dft", "energy_above_hull_meV_per_atom": 28, "magnetic_order": "none"}, "notes_on_the_results": {"notes": ["The plasma frequency is 4.07 eV at 5° from the normal to the bc plane, 4.05 along b and 4.01 at 5° from c, with a root mean square of 4.04. On their own k-mesh, these sums have 0.29 states per eV and atom at the Fermi level.", "The resistivity times λ is 21.4 × 10⁻¹⁶ Ω m² at 8° from the normal to the bc plane, 21.9 along b and 22.1 at 8° from c, with a harmonic mean of 21.8."]}, "run_times": {"this_property": ["r²SCAN single point with band energies, 31 runs (29 atoms, 90 k-points): from 39 s (bands at 39 k-points) to 7.0 min (bands at 1,158 k-points) on 16 vCPUs, summing to 2.0 h.", "BoltzTraP2, band interpolation and Boltzmann transport, 5 runs (29 atoms): from 4 s (9 bands, 39 irreducible k-points) to 27 s (11 bands, 2,112 irreducible k-points) on 4 vCPUs (AMD EPYC), summing to 55 s.", "BoltzTraP2, band interpolation and Boltzmann transport, 2 runs (29 atoms, 11 bands): 1.7 min (5,791 irreducible k-points) and 16 min (16,263 irreducible k-points) on 32 vCPUs (Intel Xeon).", "Together these used 42 vCPU-hours."]}}